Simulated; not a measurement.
{"formula": "BaSnS3", "space_group": "Pnma", "property": "point defect", "of": {"defect": "S vacancy", "site": ["S", "4c", 0.3387, 0.25, 0.5025]}, "method": {"name": "DD-RSH-CAM supercell at one k-point, with the atoms held where r²SCAN+rVV10 left them after a search in PBEsol, and corrected for its size", "program": "VASP 6.6.1, with our DFT code for the band gap and the permittivities, and pydefect 0.10.1 for the correction", "known_error": "Seven anion vacancies' levels were 0.2 eV from measured ones on average."}, "notes": ["Charges from +2 to 0 were calculated, in a supercell of 80 atoms whose images lie 11.6 Å apart. There, at one mean-value k-point, away from Γ, VASP relaxed nine defect structures with PBEsol, and then, with r²SCAN+rVV10, the best at each charge that the defect held. A relaxation stops, often at its first step in the second functional, once it is predicted to gain under 4 meV more in the first or 8 meV in the second, and that gain is counted. One that runs out of steps may have up to 50 meV left. The size correction (after Kumagai and Oba) uses a static permittivity of 12 to 20 by axis. Of three sites it is on the one that is lowest at a charge of +2, by 0.11 and 0.48 eV in PBEsol. Its other charges were started only there, and on another site its levels may differ.", "VASP then ran DD-RSH-CAM on four of the defect's structures and on the perfect cell, with the atoms held. Those are the states that were stable in r²SCAN or might become so, and the hybrid hasn't tested any other charge. The valence-band top is the perfect cell's highest level, moved by r²SCAN's step from its k-point to the true top, and the gap of 2.0 eV is DD-RSH-CAM's by our DFT code. These values leave out spin–orbit coupling, which hardly changes the ground state's gap. DD-RSH-CAM's share of exact exchange falls from 100% at short range to 15% at long range, which is the inverse of the crystal's electronic permittivity, and is half way between at 0.4 Å.", "The remaining notes are on the crystal's structure and ground state.", "The gap in r²SCAN+rVV10 is typically 20 to 30% too narrow, by our tests."], "caution": "Some of these results are doubtful; see the notes after them.", "structure": {"cell": {"a": 8.533, "b": 3.933, "c": 14.56}, "sites": [["Ba", "4c", 0.0775, 0.25, 0.174], ["Sn", "4c", 0.3322, 0.25, 0.9427], ["S", "4c", 0.21, 0.25, 0.7903], ["S", "4c", 0.3387, 0.25, 0.5025], ["S", "4c", 0.4719, 0.25, 0.1011]], "relaxed_in": "r²SCAN+rVV10", "starting_structure": "a calculated one from the Materials Project"}, "values": {"host_band_gap_eV": 2.02, "stable_charges": [2, 0], "further_charges_may_be_stable": true, "transition_levels": [{"charges": "+2/0", "above_valence_band_eV": 1.52, "below_conduction_band_eV": 0.5}]}, "ground_state": {"method": "r²SCAN+rVV10", "program": "our DFT code", "energy_above_hull_meV_per_atom": 0, "magnetic_order": "none"}, "notes_on_the_results": {"notes": ["As the Fermi level rises through the gap, the defect's charge goes from +2 to 0. (+2/0) lies 1.52 eV above the valence-band top and 0.50 eV below the conduction-band bottom. It takes more than one electron at once, but there the charge +1 lies 0.08 eV higher, so near that a negative U isn't shown. No negative state was found to be stable in the gap.", "Counting from the valence-band top, the study from r²SCAN+rVV10's energies, in HSE06's gap of 1.7 eV, has (+2/+1) at 1.14 eV; (+1/0) unsettled at 1.35 eV. That puts (+2/+1) 0.55 eV below HSE06's conduction-band bottom. That study's energy at a charge of +1 isn't plain r²SCAN's, whose self-interaction tends to spread a carrier. The trapped electron's energy is taken from its orbital, as calculated in the same structure without that carrier. Not all of that study's levels are settled.", "At a charge of +2, its 2 nearest Sn (at first 2.60 Å away) move about 0.4 Å outwards. At a charge of 0, its 2 nearest Sn (at first 2.60 Å away) move by up to 0.4 Å outwards and 0.2 Å inwards.", "With self-interaction taken out, the study in r²SCAN traps an electron 0.55 eV from the conduction-band bottom, at a charge of +1. Methods can differ by half an eV or more on such a carrier, even on one structure.", "No run was made at a negative charge, since the search stops where PBEsol shows no level of the defect's own for more electrons, so such a state isn't ruled out."]}, "run_times": {"this_property": ["Our DFT code, r²SCAN DFPT permittivity and Born charges with their ground state (20 atoms, 48 k-points, further k-points of its own for the field's response): 30 s on 16 vCPUs (AMD EPYC).", "Our DFT code, RPA@r²SCAN dielectric matrix at one q-point with its ground state (20 atoms, 2 k-points, 2,038 empty bands, 150 eV screening cutoff): 1.7 min on 16 vCPUs (AMD EPYC).", "Our DFT code, DD-RSH-CAM single point (20 atoms, 32 k-points): 1.9 min on 32 vCPUs (Intel Xeon).", "Our DFT code, DD-RSH-CAM's screened stand-in single point with band energies (20 atoms, 32 k-points, bands at 4 k-points): 3.8 min on 32 vCPUs (Intel Xeon).", "Our DFT code, r²SCAN single point, 2 runs (20 atoms): 16 s (20 k-points) and 21 s (84 k-points) on 4 vCPUs (AMD EPYC).", "Our DFT code, r²SCAN single point with band energies, 2 runs (20 atoms, 20 k-points): 7 s (bands at 25 k-points) and 12 s (bands at 46 k-points) on 16 vCPUs (AMD EPYC).", "Our DFT code, r²SCAN single point with band energies (20 atoms, 20 k-points, bands at 7 k-points): 9 s on 4 vCPUs (AMD EPYC).", "Our DFT code, HSE06 single point with band energies (20 atoms, 32 k-points, bands at 4 k-points): 2.7 min on 32 vCPUs (AMD EPYC).", "Our DFT code, r²SCAN single point with band energies (20 atoms, 42 k-points, bands at 4 k-points): 19 s on 4 vCPUs (AMD EPYC).", "Our DFT code, r²SCAN DFPT Γ-point phonons, permittivity and Born charges with their ground state (20 atoms, 48 k-points, further k-points of its own for the field's response): 87 s on 16 vCPUs (AMD EPYC).", "pydefect, finite-size charge corrections, 14 runs: 2 to 3 s each on 4 vCPUs, summing to 36 s.", "Its runs, timed or not, include those on the perfect crystal, and the semilocal search for the defect's structures."]}}